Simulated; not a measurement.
{"formula": "Ca3Zn4Sn4", "space_group": "Immm", "property": "electric field gradients and quadrupole couplings", "method": {"name": "r²SCAN", "program": "dft", "known_error": "In our tests on 74 crystals, 83 quadrupole couplings of various elements lay typically 10% from the measured ones, and within 25% four times in five, though small ones can be far off."}, "notes": ["The gradients are for atoms at rest. Vzz is the tensor's principal value of largest size. A coupling is the size of eQVzz/h, for the isotope's tabulated quadrupole moment Q (Stone, IAEA, INDC(NDS)-0833, 2021). A site's number counts its element's sites in the structure's order.", "Spin–orbit coupling is left out, which can move the gradients at and beside Sn. In our tests it moved some heavy elements' by next to nothing, and Bi's in Bi₂Se₃ by over half.", "The remaining notes are on the crystal's structure and ground state.", "r²SCAN puts grey tin, the reference for Sn, about 0.1 eV per atom too far below white tin, the metal (against the real difference in Mehl et al., arXiv:2010.07168). So a metal's formation energy can be about 0.1 eV too high for each Sn atom, as our fit to measured intermetallics also finds, with a wide scatter. That changes its energy above the hull only where elemental Sn is a competing phase."], "caution": "Some of these results are doubtful; see the notes after them.", "values": {"sites": {"Ca1": {"Vzz_1e21_V_per_m2": -1.84, "asymmetry": 0.54, "isotope": "43Ca", "quadrupole_coupling_size_MHz": 1.82, "highest_NQR_line_MHz": 0.377}, "Ca2": {"Vzz_1e21_V_per_m2": 0.59, "asymmetry": 0.17, "isotope": "43Ca", "quadrupole_coupling_size_MHz": 0.58, "highest_NQR_line_MHz": 0.124}, "Zn": {"Vzz_1e21_V_per_m2": 2.33, "asymmetry": 0.99, "isotope": "67Zn", "quadrupole_coupling_size_MHz": 6.87, "highest_NQR_line_MHz": 1.82}, "Sn1": {"Vzz_1e21_V_per_m2": -14.3, "asymmetry": 0.75}, "Sn2": {"Vzz_1e21_V_per_m2": -9.97, "asymmetry": 0.61}}}, "structure": {"cell": {"a": 4.773, "b": 7.024, "c": 15.218}, "sites": [["Ca", "2a", 0, 0, 0], ["Ca", "4j", 0.5, 0, 0.3744], ["Zn", "8l", 0, 0.3137, 0.332], ["Sn", "4h", 0, 0.2007, 0.5], ["Sn", "4i", 0, 0, 0.2201]], "relaxed_in": "r²SCAN", "starting_structure": "a calculated one from the Alexandria database"}, "ground_state": {"method": "r²SCAN", "program": "dft", "energy_above_hull_meV_per_atom": 32, "magnetic_order": "none"}, "notes_on_the_results": {"notes": ["At Ca1, Ca2, Sn1 and Sn2, a coarser mesh of k-points may change the gradient by up to a quarter, or by 0.04 × 10²¹ V/m² where it is small.", "Where the asymmetry is near 1, Vzz's sign and axis say little."]}, "run_times": {"this_property": ["r²SCAN single point with electric field gradients, 2 runs (11 atoms): 11 s (432 k-points) and 18 s (960 k-points) on 16 vCPUs (AMD EPYC)."]}}